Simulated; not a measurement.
{"series": "on amorphous SiO₂ with 4.1 OH per nm²: first SiL₄ binds at O–H and loses L as HL; and in this step H₂O replaces the grafted group's L with OH, releasing HL", "what_changes": "the ligand L", "about": "These values are gathered from the members' own records, and the series may have further members that aren't given here. A pair of members is compared in the methods that have both. The methods disagree on it if two put it in opposite orders, each by more than any stated margin, and it's otherwise too close to tell if one is within that margin. Signs are counted likewise. A percentage is null where the mean size is within the margin. Agreement between methods doesn't show that they're right.", "quantities": [{"quantity": "the barrier from the lowest earlier minimum on the surface to the saddle, in eV", "methods_and_checks": ["Plane-wave PAW DFT on slabs in the DFT code, with no zero-point terms. A learned potential proposed the structures, r²SCAN+rVV10 converged them, and any other method is a single point on those. This sort of step missed our check against measurements. Against 4 measured apparent activation energies, of silanes with silica's OH and of water with Al–CH₃, with zero-point terms added, r²SCAN+rVV10 was off by 0.27 eV on average (31% of their mean size), and too low in 2. On the same structures the error was 0.26 eV (30%) in HSE06-D3(BJ), 0.28 eV (33%) in rev-vdW-DF2, 0.48 eV (56%) in RPBE. Of 5 differences over 0.3 eV between those cases, r²SCAN+rVV10 had the right sign in 3, and was off by 0.45 eV (55%) on average. One reference was measured in supercritical CO₂, and one is our slope through two measured rates. No barrier of a metal precursor, or on a nitride, was checked. As a rough test of energies, one molecule's ligand exchanges in r²SCAN+rVV10 released this share of a whole cycle's measured heat, which includes the film's condensation: 72% for Al₂O₃. RPBE has no dispersion term, so can put a state that dispersion binds, as it does a large adsorbed molecule, far too high. The methods' agreement is therefore also counted without it. A value “on a cluster” is a hybrid's on the slab, corrected to the named method on a cluster that is cut from it, and so isn't independent of that hybrid's."], "members": [{"member": "Cl", "note": "Its own record lists a doubt. It lies at whichever site of one amorphous patch its own search chose, so a difference from another member can be that of their sites.", "r²SCAN+rVV10": 0.7, "CCSD(T) on a cluster": 0.95, "HSE06-D3(BJ)": 0.86, "rev-vdW-DF2": 0.8, "RPBE": 1.2, "ωB97M-V": 0.87}, {"member": "OEt", "note": "Its own record lists a doubt. It lies at whichever site of one amorphous patch its own search chose, so a difference from another member can be that of their sites.", "r²SCAN+rVV10": 1.07, "CCSD(T) on a cluster": 1.29, "HSE06-D3(BJ)": 1.16, "rev-vdW-DF2": 1.06, "RPBE": 1.15, "ωB97M-V": 1.23}, {"member": "OMe", "note": "Its own record lists a doubt. It lies at whichever site of one amorphous patch its own search chose, so a difference from another member can be that of their sites.", "r²SCAN+rVV10": 0.98, "CCSD(T) on a cluster": 1.18, "HSE06-D3(BJ)": 1.09, "rev-vdW-DF2": 0.98, "RPBE": 1.31, "ωB97M-V": 1.14}], "agreement": {"margin": 0.03, "all methods but CCSD(T) on a cluster and RPBE": {"on_each_member's_sign": {"agree": 3, "disagree": 0}, "on_each_pair's_order": {"agree": 3, "disagree": 0}}, "all methods": {"on_each_member's_sign": {"agree": 3, "disagree": 0}, "on_each_pair's_order": {"agree": 1, "disagree": 2}}, "HSE06-D3(BJ) against r²SCAN+rVV10": {"on_each_member's_sign": {"agree": 3, "disagree": 0}, "on_each_pair's_order": {"agree": 3, "disagree": 0}, "mean_difference": 0.12, "mean_absolute_difference_as_percent_of_the_mean_size": 13.1, "mean_absolute_difference_in_changes_between_members_as_percent_of_their_mean_size": 18.9}, "rev-vdW-DF2 against r²SCAN+rVV10": {"on_each_member's_sign": {"agree": 3, "disagree": 0}, "on_each_pair's_order": {"agree": 3, "disagree": 0}, "mean_difference": 0.03, "mean_absolute_difference_as_percent_of_the_mean_size": 4.0, "mean_absolute_difference_in_changes_between_members_as_percent_of_their_mean_size": 29.7}, "ωB97M-V against r²SCAN+rVV10": {"on_each_member's_sign": {"agree": 3, "disagree": 0}, "on_each_pair's_order": {"agree": 3, "disagree": 0}, "mean_difference": 0.163, "mean_absolute_difference_as_percent_of_the_mean_size": 17.8, "mean_absolute_difference_in_changes_between_members_as_percent_of_their_mean_size": 2.7}, "CCSD(T) on a cluster against r²SCAN+rVV10": {"on_each_member's_sign": {"agree": 3, "disagree": 0}, "on_each_pair's_order": {"agree": 3, "disagree": 0}, "mean_difference": 0.223, "mean_absolute_difference_as_percent_of_the_mean_size": 24.4, "mean_absolute_difference_in_changes_between_members_as_percent_of_their_mean_size": 13.5}, "RPBE against r²SCAN+rVV10": {"on_each_member's_sign": {"agree": 3, "disagree": 0}, "on_each_pair's_order": {"agree": 1, "disagree": 2}, "mean_difference": 0.303, "mean_absolute_difference_as_percent_of_the_mean_size": 33.1, "mean_absolute_difference_in_changes_between_members_as_percent_of_their_mean_size": 113.5}}}, {"quantity": "the largest rise on the whole way from the reactants to the products, any desorption included, in eV", "methods_and_checks": ["Plane-wave PAW DFT on slabs in the DFT code, with no zero-point terms. A learned potential proposed the structures, r²SCAN+rVV10 converged them, and any other method is a single point on those. This sort of step missed our check against measurements. Against 4 measured apparent activation energies, of silanes with silica's OH and of water with Al–CH₃, with zero-point terms added, r²SCAN+rVV10 was off by 0.27 eV on average (31% of their mean size), and too low in 2. On the same structures the error was 0.26 eV (30%) in HSE06-D3(BJ), 0.28 eV (33%) in rev-vdW-DF2, 0.48 eV (56%) in RPBE. Of 5 differences over 0.3 eV between those cases, r²SCAN+rVV10 had the right sign in 3, and was off by 0.45 eV (55%) on average. One reference was measured in supercritical CO₂, and one is our slope through two measured rates. No barrier of a metal precursor, or on a nitride, was checked. As a rough test of energies, one molecule's ligand exchanges in r²SCAN+rVV10 released this share of a whole cycle's measured heat, which includes the film's condensation: 72% for Al₂O₃. RPBE has no dispersion term, so can put a state that dispersion binds, as it does a large adsorbed molecule, far too high. The methods' agreement is therefore also counted without it. A value “on a cluster” is a hybrid's on the slab, corrected to the named method on a cluster that is cut from it, and so isn't independent of that hybrid's."], "members": [{"member": "Cl", "note": "Its own record lists a doubt. It lies at whichever site of one amorphous patch its own search chose, so a difference from another member can be that of their sites.", "r²SCAN+rVV10": 0.7, "CCSD(T) on a cluster": 0.95, "HSE06-D3(BJ)": 0.86, "rev-vdW-DF2": 0.8, "RPBE": 1.2, "ωB97M-V": 0.87}, {"member": "OEt", "note": "Its own record lists a doubt. It lies at whichever site of one amorphous patch its own search chose, so a difference from another member can be that of their sites.", "r²SCAN+rVV10": 1.07, "CCSD(T) on a cluster": 1.29, "HSE06-D3(BJ)": 1.16, "rev-vdW-DF2": 1.06, "RPBE": 1.15, "ωB97M-V": 1.23}, {"member": "OMe", "note": "Its own record lists a doubt. It lies at whichever site of one amorphous patch its own search chose, so a difference from another member can be that of their sites.", "r²SCAN+rVV10": 0.98, "CCSD(T) on a cluster": 1.18, "HSE06-D3(BJ)": 1.09, "rev-vdW-DF2": 0.98, "RPBE": 1.31, "ωB97M-V": 1.14}], "agreement": {"margin": 0.03, "all methods but CCSD(T) on a cluster and RPBE": {"on_each_member's_sign": {"agree": 3, "disagree": 0}, "on_each_pair's_order": {"agree": 3, "disagree": 0}}, "all methods": {"on_each_member's_sign": {"agree": 3, "disagree": 0}, "on_each_pair's_order": {"agree": 1, "disagree": 2}}, "HSE06-D3(BJ) against r²SCAN+rVV10": {"on_each_member's_sign": {"agree": 3, "disagree": 0}, "on_each_pair's_order": {"agree": 3, "disagree": 0}, "mean_difference": 0.12, "mean_absolute_difference_as_percent_of_the_mean_size": 13.1, "mean_absolute_difference_in_changes_between_members_as_percent_of_their_mean_size": 18.9}, "rev-vdW-DF2 against r²SCAN+rVV10": {"on_each_member's_sign": {"agree": 3, "disagree": 0}, "on_each_pair's_order": {"agree": 3, "disagree": 0}, "mean_difference": 0.03, "mean_absolute_difference_as_percent_of_the_mean_size": 4.0, "mean_absolute_difference_in_changes_between_members_as_percent_of_their_mean_size": 29.7}, "ωB97M-V against r²SCAN+rVV10": {"on_each_member's_sign": {"agree": 3, "disagree": 0}, "on_each_pair's_order": {"agree": 3, "disagree": 0}, "mean_difference": 0.163, "mean_absolute_difference_as_percent_of_the_mean_size": 17.8, "mean_absolute_difference_in_changes_between_members_as_percent_of_their_mean_size": 2.7}, "CCSD(T) on a cluster against r²SCAN+rVV10": {"on_each_member's_sign": {"agree": 3, "disagree": 0}, "on_each_pair's_order": {"agree": 3, "disagree": 0}, "mean_difference": 0.223, "mean_absolute_difference_as_percent_of_the_mean_size": 24.4, "mean_absolute_difference_in_changes_between_members_as_percent_of_their_mean_size": 13.5}, "RPBE against r²SCAN+rVV10": {"on_each_member's_sign": {"agree": 3, "disagree": 0}, "on_each_pair's_order": {"agree": 1, "disagree": 2}, "mean_difference": 0.303, "mean_absolute_difference_as_percent_of_the_mean_size": 33.1, "mean_absolute_difference_in_changes_between_members_as_percent_of_their_mean_size": 113.5}}}, {"quantity": "the saddle's energy from the gas, in eV", "methods_and_checks": ["Plane-wave PAW DFT on slabs in the DFT code, with no zero-point terms. A learned potential proposed the structures, r²SCAN+rVV10 converged them, and any other method is a single point on those. This sort of step missed our check against measurements. Against 4 measured apparent activation energies, of silanes with silica's OH and of water with Al–CH₃, with zero-point terms added, r²SCAN+rVV10 was off by 0.27 eV on average (31% of their mean size), and too low in 2. On the same structures the error was 0.26 eV (30%) in HSE06-D3(BJ), 0.28 eV (33%) in rev-vdW-DF2, 0.48 eV (56%) in RPBE. Of 5 differences over 0.3 eV between those cases, r²SCAN+rVV10 had the right sign in 3, and was off by 0.45 eV (55%) on average. One reference was measured in supercritical CO₂, and one is our slope through two measured rates. No barrier of a metal precursor, or on a nitride, was checked. As a rough test of energies, one molecule's ligand exchanges in r²SCAN+rVV10 released this share of a whole cycle's measured heat, which includes the film's condensation: 72% for Al₂O₃. RPBE has no dispersion term, so can put a state that dispersion binds, as it does a large adsorbed molecule, far too high. The methods' agreement is therefore also counted without it. A value “on a cluster” is a hybrid's on the slab, corrected to the named method on a cluster that is cut from it, and so isn't independent of that hybrid's."], "members": [{"member": "Cl", "note": "Its own record lists a doubt. It lies at whichever site of one amorphous patch its own search chose, so a difference from another member can be that of their sites.", "r²SCAN+rVV10": 0.15, "CCSD(T) on a cluster": 0.44, "HSE06-D3(BJ)": 0.34, "rev-vdW-DF2": 0.29, "RPBE": 0.9, "ωB97M-V": 0.35}, {"member": "OEt", "note": "Its own record lists a doubt. It lies at whichever site of one amorphous patch its own search chose, so a difference from another member can be that of their sites.", "r²SCAN+rVV10": 0.54, "CCSD(T) on a cluster": 0.82, "HSE06-D3(BJ)": 0.69, "rev-vdW-DF2": 0.6, "RPBE": 1.11, "ωB97M-V": 0.76}, {"member": "OMe", "note": "Its own record lists a doubt. It lies at whichever site of one amorphous patch its own search chose, so a difference from another member can be that of their sites.", "r²SCAN+rVV10": 0.46, "CCSD(T) on a cluster": 0.75, "HSE06-D3(BJ)": 0.63, "rev-vdW-DF2": 0.54, "RPBE": 1.17, "ωB97M-V": 0.69}], "agreement": {"margin": 0.03, "all methods but CCSD(T) on a cluster and RPBE": {"on_each_member's_sign": {"agree": 3, "disagree": 0}, "on_each_pair's_order": {"agree": 3, "disagree": 0}}, "all methods": {"on_each_member's_sign": {"agree": 3, "disagree": 0}, "on_each_pair's_order": {"agree": 2, "disagree": 1}}, "HSE06-D3(BJ) against r²SCAN+rVV10": {"on_each_member's_sign": {"agree": 3, "disagree": 0}, "on_each_pair's_order": {"agree": 3, "disagree": 0}, "mean_difference": 0.17, "mean_absolute_difference_as_percent_of_the_mean_size": 44.3, "mean_absolute_difference_in_changes_between_members_as_percent_of_their_mean_size": 10.3}, "rev-vdW-DF2 against r²SCAN+rVV10": {"on_each_member's_sign": {"agree": 3, "disagree": 0}, "on_each_pair's_order": {"agree": 3, "disagree": 0}, "mean_difference": 0.0933, "mean_absolute_difference_as_percent_of_the_mean_size": 24.3, "mean_absolute_difference_in_changes_between_members_as_percent_of_their_mean_size": 20.5}, "ωB97M-V against r²SCAN+rVV10": {"on_each_member's_sign": {"agree": 3, "disagree": 0}, "on_each_pair's_order": {"agree": 3, "disagree": 0}, "mean_difference": 0.217, "mean_absolute_difference_as_percent_of_the_mean_size": 56.5, "mean_absolute_difference_in_changes_between_members_as_percent_of_their_mean_size": 7.7}, "CCSD(T) on a cluster against r²SCAN+rVV10": {"on_each_member's_sign": {"agree": 3, "disagree": 0}, "on_each_pair's_order": {"agree": 3, "disagree": 0}, "mean_difference": 0.287, "mean_absolute_difference_as_percent_of_the_mean_size": 74.8, "mean_absolute_difference_in_changes_between_members_as_percent_of_their_mean_size": 2.6}, "RPBE against r²SCAN+rVV10": {"on_each_member's_sign": {"agree": 3, "disagree": 0}, "on_each_pair's_order": {"agree": 2, "disagree": 1}, "mean_difference": 0.677, "mean_absolute_difference_as_percent_of_the_mean_size": 176.5, "mean_absolute_difference_in_changes_between_members_as_percent_of_their_mean_size": 46.2}}}, {"quantity": "the adsorption energy, in eV", "methods_and_checks": ["Plane-wave PAW DFT on slabs in the DFT code, with no zero-point terms. A learned potential proposed the structures, r²SCAN+rVV10 converged them, and any other method is a single point on those. This sort of step missed our check against measurements. Against 4 measured apparent activation energies, of silanes with silica's OH and of water with Al–CH₃, with zero-point terms added, r²SCAN+rVV10 was off by 0.27 eV on average (31% of their mean size), and too low in 2. On the same structures the error was 0.26 eV (30%) in HSE06-D3(BJ), 0.28 eV (33%) in rev-vdW-DF2, 0.48 eV (56%) in RPBE. Of 5 differences over 0.3 eV between those cases, r²SCAN+rVV10 had the right sign in 3, and was off by 0.45 eV (55%) on average. One reference was measured in supercritical CO₂, and one is our slope through two measured rates. No barrier of a metal precursor, or on a nitride, was checked. As a rough test of energies, one molecule's ligand exchanges in r²SCAN+rVV10 released this share of a whole cycle's measured heat, which includes the film's condensation: 72% for Al₂O₃. RPBE has no dispersion term, so can put a state that dispersion binds, as it does a large adsorbed molecule, far too high. The methods' agreement is therefore also counted without it. A value “on a cluster” is a hybrid's on the slab, corrected to the named method on a cluster that is cut from it, and so isn't independent of that hybrid's."], "members": [{"member": "Cl", "note": "Its own record lists a doubt. It lies at whichever site of one amorphous patch its own search chose, so a difference from another member can be that of their sites.", "r²SCAN+rVV10": -0.55, "CCSD(T) on a cluster": -0.51, "HSE06-D3(BJ)": -0.52, "rev-vdW-DF2": -0.51, "RPBE": -0.3, "ωB97M-V": -0.52}, {"member": "OEt", "note": "Its own record lists a doubt. It lies at whichever site of one amorphous patch its own search chose, so a difference from another member can be that of their sites.", "r²SCAN+rVV10": -0.53, "CCSD(T) on a cluster": -0.47, "HSE06-D3(BJ)": -0.47, "rev-vdW-DF2": -0.46, "RPBE": -0.04, "ωB97M-V": -0.47}, {"member": "OMe", "note": "Its own record lists a doubt. It lies at whichever site of one amorphous patch its own search chose, so a difference from another member can be that of their sites.", "r²SCAN+rVV10": -0.51, "CCSD(T) on a cluster": -0.43, "HSE06-D3(BJ)": -0.46, "rev-vdW-DF2": -0.44, "RPBE": -0.14, "ωB97M-V": -0.45}], "agreement": {"margin": 0.03, "all methods but CCSD(T) on a cluster and RPBE": {"on_each_member's_sign": {"agree": 3, "disagree": 0}, "on_each_pair's_order": {"agree": 1, "disagree": 0, "too_close_to_tell": 2}}, "all methods": {"on_each_member's_sign": {"agree": 3, "disagree": 0}, "on_each_pair's_order": {"agree": 1, "disagree": 1, "too_close_to_tell": 1}}, "HSE06-D3(BJ) against r²SCAN+rVV10": {"on_each_member's_sign": {"agree": 3, "disagree": 0}, "on_each_pair's_order": {"agree": 1, "disagree": 0, "too_close_to_tell": 2}, "mean_difference": 0.0467, "mean_absolute_difference_as_percent_of_the_mean_size": 8.8, "mean_absolute_difference_in_changes_between_members_as_percent_of_their_mean_size": null}, "rev-vdW-DF2 against r²SCAN+rVV10": {"on_each_member's_sign": {"agree": 3, "disagree": 0}, "on_each_pair's_order": {"agree": 1, "disagree": 0, "too_close_to_tell": 2}, "mean_difference": 0.06, "mean_absolute_difference_as_percent_of_the_mean_size": 11.3, "mean_absolute_difference_in_changes_between_members_as_percent_of_their_mean_size": null}, "ωB97M-V against r²SCAN+rVV10": {"on_each_member's_sign": {"agree": 3, "disagree": 0}, "on_each_pair's_order": {"agree": 1, "disagree": 0, "too_close_to_tell": 2}, "mean_difference": 0.05, "mean_absolute_difference_as_percent_of_the_mean_size": 9.4, "mean_absolute_difference_in_changes_between_members_as_percent_of_their_mean_size": null}, "CCSD(T) on a cluster against r²SCAN+rVV10": {"on_each_member's_sign": {"agree": 3, "disagree": 0}, "on_each_pair's_order": {"agree": 1, "disagree": 0, "too_close_to_tell": 2}, "mean_difference": 0.06, "mean_absolute_difference_as_percent_of_the_mean_size": 11.3, "mean_absolute_difference_in_changes_between_members_as_percent_of_their_mean_size": null}, "RPBE against r²SCAN+rVV10": {"on_each_member's_sign": {"agree": 3, "disagree": 0}, "on_each_pair's_order": {"agree": 1, "disagree": 0, "too_close_to_tell": 2}, "mean_difference": 0.37, "mean_absolute_difference_as_percent_of_the_mean_size": 69.8, "mean_absolute_difference_in_changes_between_members_as_percent_of_their_mean_size": null}}}, {"quantity": "the reaction energy, in eV", "methods_and_checks": ["Plane-wave PAW DFT on slabs in the DFT code, with no zero-point terms. A learned potential proposed the structures, r²SCAN+rVV10 converged them, and any other method is a single point on those. This sort of step missed our check against measurements. Against 4 measured apparent activation energies, of silanes with silica's OH and of water with Al–CH₃, with zero-point terms added, r²SCAN+rVV10 was off by 0.27 eV on average (31% of their mean size), and too low in 2. On the same structures the error was 0.26 eV (30%) in HSE06-D3(BJ), 0.28 eV (33%) in rev-vdW-DF2, 0.48 eV (56%) in RPBE. Of 5 differences over 0.3 eV between those cases, r²SCAN+rVV10 had the right sign in 3, and was off by 0.45 eV (55%) on average. One reference was measured in supercritical CO₂, and one is our slope through two measured rates. No barrier of a metal precursor, or on a nitride, was checked. As a rough test of energies, one molecule's ligand exchanges in r²SCAN+rVV10 released this share of a whole cycle's measured heat, which includes the film's condensation: 72% for Al₂O₃. RPBE has no dispersion term, so can put a state that dispersion binds, as it does a large adsorbed molecule, far too high. The methods' agreement is therefore also counted without it. A value “on a cluster” is a hybrid's on the slab, corrected to the named method on a cluster that is cut from it, and so isn't independent of that hybrid's."], "members": [{"member": "Cl", "note": "Its own record lists a doubt. It lies at whichever site of one amorphous patch its own search chose, so a difference from another member can be that of their sites.", "r²SCAN+rVV10": -0.34, "HSE06-D3(BJ)": -0.2, "rev-vdW-DF2": -0.28, "RPBE": -0.24, "ωB97M-V": -0.29}, {"member": "OEt", "note": "Its own record lists a doubt. It lies at whichever site of one amorphous patch its own search chose, so a difference from another member can be that of their sites.", "r²SCAN+rVV10": 0.05, "HSE06-D3(BJ)": 0.09, "rev-vdW-DF2": 0.06, "RPBE": -0.33, "ωB97M-V": 0.12}, {"member": "OMe", "note": "Its own record lists a doubt. It lies at whichever site of one amorphous patch its own search chose, so a difference from another member can be that of their sites.", "r²SCAN+rVV10": -0.02, "HSE06-D3(BJ)": 0.01, "rev-vdW-DF2": 0.0, "RPBE": -0.19, "ωB97M-V": 0.05}], "agreement": {"margin": 0.03, "all methods but RPBE": {"on_each_member's_sign": {"agree": 2, "disagree": 0, "too_close_to_tell": 1}, "on_each_pair's_order": {"agree": 3, "disagree": 0}}, "all methods": {"on_each_member's_sign": {"agree": 1, "disagree": 2}, "on_each_pair's_order": {"agree": 1, "disagree": 2}}, "HSE06-D3(BJ) against r²SCAN+rVV10": {"on_each_member's_sign": {"agree": 2, "disagree": 0, "too_close_to_tell": 1}, "on_each_pair's_order": {"agree": 3, "disagree": 0}, "mean_difference": 0.07, "mean_absolute_difference_as_percent_of_the_mean_size": 51.2, "mean_absolute_difference_in_changes_between_members_as_percent_of_their_mean_size": 28.2}, "rev-vdW-DF2 against r²SCAN+rVV10": {"on_each_member's_sign": {"agree": 2, "disagree": 0, "too_close_to_tell": 1}, "on_each_pair's_order": {"agree": 3, "disagree": 0}, "mean_difference": 0.03, "mean_absolute_difference_as_percent_of_the_mean_size": 22.0, "mean_absolute_difference_in_changes_between_members_as_percent_of_their_mean_size": 12.8}, "ωB97M-V against r²SCAN+rVV10": {"on_each_member's_sign": {"agree": 2, "disagree": 0, "too_close_to_tell": 1}, "on_each_pair's_order": {"agree": 3, "disagree": 0}, "mean_difference": 0.0633, "mean_absolute_difference_as_percent_of_the_mean_size": 46.3, "mean_absolute_difference_in_changes_between_members_as_percent_of_their_mean_size": 5.1}, "RPBE against r²SCAN+rVV10": {"on_each_member's_sign": {"agree": 1, "disagree": 1, "too_close_to_tell": 1}, "on_each_pair's_order": {"agree": 1, "disagree": 2}, "mean_difference": -0.15, "mean_absolute_difference_as_percent_of_the_mean_size": 158.5, "mean_absolute_difference_in_changes_between_members_as_percent_of_their_mean_size": 123.1}}}]}